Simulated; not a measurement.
{"formula": "TlCaUCl6", "space_group": "P-31c", "property": "band gap", "method": {"name": "HSE06, without phonons or spin–orbit coupling", "program": "dft", "known_error": "We have no test on such magnets, and in our tests on four magnetic dioxides of actinides HSE06 missed the measured gap by 0.3 eV on average."}, "notes": ["Spin–orbit coupling, which is left out, may narrow this gap.", "In our tests on 202 insulators with thallium, it took 0.15 eV off the gap in the median, and up to 1.0.", "The remaining notes are on the crystal's structure and ground state.", "The ground state's moments on uranium are the spins alone, without the orbital moments that spin–orbit coupling brings. The real moments on uranium, and their order, may be quite different, or they may vanish.", "r²SCAN+U can choose the wrong magnetic order, or give one to a crystal that really has none."], "caution": "The crystal's structure or ground state is in some doubt; see the notes after the results.", "structure": {"cell": {"a": 7.253, "c": 13.344}, "sites": [["Tl", "2b", 0, 0, 0], ["Ca", "2c", "1/3", "2/3", 0.25], ["U", "2d", "2/3", "1/3", 0.25], ["Cl", "12i", 0.0037, 0.3716, 0.1353]], "relaxed_in": "r²SCAN+U (U = 1 eV on uranium)", "starting_structure": "a calculated one from the Alexandria database"}, "values": {"band_gap_eV": 3.12, "gap_type": "direct", "valence_top_at": "M", "conduction_bottom_at": "M", "least_direct_gap_eV": 3.12, "band_gap_with_spin_orbit_eV": null, "sizes_of_the_largest_moments_within_atomic_spheres_μB": {"U": 2.72}}, "ground_state": {"method": "r²SCAN+U", "program": "dft", "energy_above_hull_meV_per_atom": 42, "band_gap_eV": 2.43, "band_gap_with_spin_orbit_eV": 1.89, "magnetic_order": "ferromagnetic", "kind_of_order_is_decided_in_this_method": false}, "notes_on_the_results": {"notes": ["Both edges belong to the majority spin.", "HSE06 with spin–orbit coupling isn't set up here for magnets. The change that the coupling makes in r²SCAN+U would leave a gap of 2.57 eV, but what it does to this partly filled shell there needn't hold in HSE06.", "The remaining notes are on the crystal's structure and ground state.", "The magnetic order is undecided, since the lowest states are too close to rank with confidence. The spins lie 7.3 Å or more apart and hardly couple, so they would be paramagnetic at all but the lowest temperatures.", "The gap depends on the order: in r²SCAN+U and on the same k-points, another state, with opposed spins and no net moment, has a gap that is 0.05 eV wider."]}, "run_times": {"this_property": ["HSE06 single point with band energies (18 atoms, 18 k-points, bands at 3 k-points, spin-polarised): 7.0 min on 16 vCPUs (Intel Xeon).", "HSE06 single point with band energies (18 atoms, 18 k-points, bands at 3 k-points, spin-polarised): 2.1 min on 32 vCPUs (AMD EPYC).", "PBEsol+U single point, 7 runs (18 atoms, 2×2×2 k-mesh, spin-polarised): 13 s to 6.3 min each on 4 vCPUs, summing to 23 min.", "PBEsol+U search for the lowest filling of the orbitals (18 atoms, 2×2×2 k-mesh, spin-polarised, light settings): 6.4 min on 4 vCPUs (AMD EPYC).", "Together these used 5.0 vCPU-hours."]}}